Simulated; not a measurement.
{"formula": "Sr2Cu2ZnO2Se2", "space_group": "I4/mmm", "property": "lattice thermal conductivity", "of": {"temperature_K": 600}, "method": {"name": "the phonons' Boltzmann equation with three-phonon, four-phonon and isotope scattering, and wave-like tunnelling between branches, on forces from r²SCAN", "program": "The DFT code, phono3py 4.13 and FourPhonon 1.3, with our own scripts for the force constants", "known_error": "In our tests near 300 K, some in PBEsol, crystals that were too anharmonic for this method or had imaginary modes came out at 0.3 to 4 times the measured value."}, "notes": ["The crystal is taken as perfectly ordered, and any mixing of its elements on one kind of site, as in a solid solution, would usually lower the conductivity, and greatly if their masses differ widely.", "Wavevectors q are in the reciprocal axes of the conventional cell.", "The remaining notes are on the crystal's structure and ground state.", "r²SCAN binds monovalent Cu in oxides too weakly against divalent Cu and the metal, by about 0.1 eV for each Cu atom in our test against measurement. So it makes Cu₂O unstable against CuO and Cu, though the real one is stable.", "r²SCAN puts Cu's and Ag's filled d levels too high, so such a compound's gap is typically 0.6 to 1.1 eV too narrow, and can close."], "caution": "Some of these results are doubtful; see the notes after them.", "structure": {"cell": {"a": 4.051, "c": 18.444}, "sites": [["Sr", "4e", 0, 0, 0.4121], ["Cu", "4d", 0, 0.5, 0.25], ["Zn", "2a", 0, 0, 0], ["O", "4c", 0, 0.5, 0], ["Se", "4e", 0, 0, 0.1699]], "relaxed_in": "r²SCAN", "starting_structure": "a calculated one from the Alexandria database"}, "values": {"conductivity_W_per_m_K": null}, "ground_state": {"method": "r²SCAN", "program": "dft", "energy_above_hull_meV_per_atom": 20, "magnetic_order": "none"}, "notes_on_the_results": {"notes": ["The conductivity isn't settled, since in displacements as large as thermal motion's at 600 K the cubic forces are 30.6% of the harmonic ones, and we trust force constants of the lattice at rest only up to 30%. The fitted force constants give no imaginary phonon.", "Its phonons' widths are on average 36.8% of their frequencies, counting none as over 100%, where we trust this perturbation theory only up to 8%. Without four-phonon scattering, whose calculated rates are unsure once they are so high, the mean width would be 19.0%. The solution itself came to 0.70 W/(m K), as a mean over directions. That and the figures below may be far off, and count as no values. In our tests, crystals that were too anharmonic mostly came out at 0.4 to 0.9 times their measured conductivities, but CuI at 4 times. The force constants were fitted to the forces in 86 randomly displaced supercells, with Born charges found by perturbation theory with r²SCAN.", "By direction, the solution came to 0.91 W/(m K) in the plane of a and b, and 0.26 along c.", "The heat capacity is 2.41 MJ/(m³ K). In displacements as large as classical thermal motion's, the cubic forces are 31% of the harmonic ones. The strongest bonds set that figure, which says little of a loosely held atom. Over all the modes, most of which carry little heat, the phonons' widths are on average 36.8% of their frequencies, and would be 19.0% without four-phonon scattering. Four-phonon collisions make 25% of the scattering of those that carry the heat.", "Half of the heat is carried by phonons below 230 cm⁻¹, and nine tenths below 434, in a spectrum that reaches 586. Half is carried by free paths of over 0.49 nm, in modes that hold 9.4% of the heat capacity. Half is carried by phonons that are faster than 2.9 km/s, and half by those that live longer than 0.14 ps. These medians follow whichever modes still carry the heat, so more scattering can raise them. Those figures are of the mean over directions. In the worst one, half of the heat is carried by modes that hold 0.05% of the heat capacity, and the carriers' velocities have a median component that way of 2.1 km/s, and their lifetimes a median of 0.46 ps. In the best, those are 4.5%, 2.4 km/s and 0.14 ps.", "By frequency, in steps of 50 cm⁻¹ from zero, the shares of the heat are 6, 9, 15, 10, 15, 13, 8, 8, 7 and 5%, with 4% above 500. By branch, counted from the lowest at each wavevector, the first 6 carry 1, 3, 3, 1, 1 and 1%, and the other 21 together 90%.", "These are the 8 modes with the largest shares of the heat on this mesh of 1,014 wavevectors, each with its number of equivalent wavevectors, its frequency, speed and lifetime, and their joint share: branch 3 at q = (0, 0, 1/3), ×2, 24 cm⁻¹, 3.9 km/s, 4.4 ps, 1.7%; branch 25 at q = (5/13, 4/13, 1/3), ×16, 298 cm⁻¹, 11 km/s, 0.06 ps, 1.1%; branch 25 at q = (5/13, 4/13, 2/3), ×16, 298 cm⁻¹, 11 km/s, 0.06 ps, 1.1%; branch 2 at q = (1/13, 1/13, 0), ×4, 24 cm⁻¹, 2.6 km/s, 3.2 ps, 1.0%; branch 25 at q = (5/13, 3/13, 1/3), ×16, 356 cm⁻¹, 10 km/s, 0.06 ps, 0.7%; branch 25 at q = (6/13, 3/13, 1/3), ×16, 335 cm⁻¹, 11 km/s, 0.04 ps, 0.7%; branch 25 at q = (5/13, 3/13, 2/3), ×16, 356 cm⁻¹, 10.0 km/s, 0.06 ps, 0.7%; branch 25 at q = (6/13, 3/13, 2/3), ×16, 335 cm⁻¹, 11 km/s, 0.04 ps, 0.7%. The modes nearest Γ also stand for the longer waves that the mesh misses, so their shares, and those of the lowest frequencies, depend on the mesh. The four-phonon rates are sampled at random, so the lifetime and share of a mode that is scattered mostly that way can be far off.", "It would be 51% higher without four-phonon scattering, the same with one isotope of each element, and 3% lower by relaxation times, which treat every collision as resisting the flow. The rise without four-phonon scattering is more than those collisions' share suggests, partly since it rests on modes with little other scattering, which are sampled coarsely. Tunnelling between modes gives 46% of it, or 0.32 W/(m K), which is left out of the shares of the heat above. In grains of 100 nm, whose walls scatter every phonon, it is 0.69 W/(m K), or 99% as much. That includes 0.32 W/(m K) of tunnelling, which was calculated again with the walls' scattering added to the modes' widths. Of the heat in those grains, tunnelling aside, half is carried below 230 cm⁻¹ and nine tenths below 434, and the lowest three branches carry 6%. With tunnelling, the conductivity within such a grain is 0.91 W/(m K) along a, 0.91 along b and 0.26 along c. Tunnelling isn't calculated again for the mean values without four-phonon scattering and with one isotope of each element, but is held at 0.32 W/(m K).", "By the fitted force constants, the lowest optical mode at Γ is 37 cm⁻¹, moving the atoms mostly perpendicular to c, with 66% of its kinetic energy on Cu and 30% on Se; and the lowest mode of the waves that double the cell, at the zone-boundary point q = (0, 0, 1), is 18 cm⁻¹, moving the atoms mostly perpendicular to c, with 42% of its kinetic energy on Cu, 27% on Se and 20% on Sr. Under 40 cm⁻¹ the fit can be off by tens of cm⁻¹, and can hide a weak instability. A mode can be low because its atoms are heavy, so these shares needn't show which atom is held most loosely.", "At 600 K its phonons are strongly damped. Heat then also shifts their frequencies, which is left out, and can change the value by a third or more.", "A separate calculation of its harmonic spectrum, by frozen waves, found no imaginary mode at its own wavevectors."]}, "run_times": {"this_property": ["Drawing of randomly displaced supercells: 1 s on 4 vCPUs (AMD EPYC).", "r²SCAN single point, 50 runs: from 7 s (45 atoms, 2×2×2 k-mesh) to 29 s (45 atoms, 3×3×3 k-mesh) on 16 vCPUs (AMD EPYC), summing to 10 min.", "r²SCAN single point, 40 runs: from 17 s (27 atoms, 12 k-points) to 35 s (36 atoms, 12 k-points) on 4 vCPUs (AMD EPYC), summing to 17 min.", "r²SCAN DFPT permittivity and Born charges with their ground state (9 atoms, 144 k-points, 576-point k-mesh for the density and further k-points of its own for the field's response): 33 s on 16 vCPUs (AMD EPYC).", "phono3py and FourPhonon, phonon Boltzmann transport with three-phonon scattering and randomly sampled four-phonon processes, after a fit of force constants to given forces (9 atoms, 1,014 three-phonon q-points): 7.8 min on 16 vCPUs (AMD EPYC).", "Together these used 6.0 vCPU-hours."]}}